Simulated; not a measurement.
{"formula": "CaNb4O11", "space_group": "P6_322", "property": "vacancy", "of": {"defect": "Nb vacancy", "site": ["Nb", "6g", 0.6426, 0, 0], "charge": 0}, "method": {"name": "r²SCAN supercell, relaxed in a fixed cell", "program": "dft", "known_error": "In 25 pure metals the vacancy's energy was 0.3 eV from the measured one on average and up to 1.1 eV off, and five vacancies other than O's in compounds with a gap were 0.2 to 1.1 eV too low; no alloy or metallic compound was checked, and of magnetic compounds only two oxides, whose O vacancies were 0.3 and 0.9 eV too high."}, "notes": ["It is in a supercell of 96 atoms that repeats every 10.8 Å.", "In the compound the chemical potential of Nb is at most its element's, and wherever it is lower, the vacancy costs less by as much.", "Only the neutral defect was calculated, though in a crystal with a gap a charged one may cost less.", "An element's sites are numbered in the order in which the structure lists them.", "The remaining notes are on the crystal's structure and ground state.", "In a wide-gap oxide of Ti, V, Nb, Ta, Mo or W, the gap in r²SCAN is typically 0 to 15% below the measured edge of absorption, by our tests."], "values": {"formation_energy_with_its_atom_put_in_its_element_eV": 13.85, "the_same_with_no_atom_moved_eV": 19.5, "element_as": "bcc Nb (space group Im-3m)", "change_of_net_moment_muB": 1.0}, "structure": {"cell": {"a": 6.235, "c": 12.281}, "sites": [["Ca", "2c", "1/3", "2/3", 0.25], ["Nb", "2d", "1/3", "2/3", 0.75], ["Nb", "6g", 0.6426, 0, 0], ["O", "4f", "1/3", "2/3", 0.0345], ["O", "6g", 0.2436, 0, 0], ["O", "12i", 0.0546, 0.4368, 0.6553]], "relaxed_in": "r²SCAN", "starting_structure": "a guess, made by putting other elements into another crystal's structure, and relaxing or resizing it with learned potentials"}, "ground_state": {"method": "r²SCAN", "program": "dft", "energy_above_hull_meV_per_atom": 2, "magnetic_order": "none"}, "notes_on_the_results": {"notes": ["Of the sites that DFT relaxed, the cheapest is Nb2.", "Relaxing moves the nearest atoms: 6 O by between 0.76 Å inwards and 0.23 Å outwards. That counts only the distance from the site, and the whole move is up to 1.64 Å. The distances that shorten by 0.4 Å or more, to under 3.6 Å, are 1 O–O from 2.81 to 1.27 Å, 1 O–O from 2.63 to 1.45 Å, 1 Nb–O from 3.75 to 3.12 Å, 1 Ca–O from 4.97 to 3.57 Å, 1 Nb–O from 4.94 to 3.48 Å, 1 O–O from 3.07 to 2.28 Å and 6 more, which may include new bonds.", "The crystal's gap in r²SCAN is 3.24 eV, and the vacancy leaves 1.0 empty states in it, about 1.9 eV above the valence band.", "A learned potential (PET-OMat) gave DFT its first guess. It also pushed the atoms around this vacancy to look for other minima, and the lowest that it reached in that way led DFT to the form that counts. Such a search can miss a still lower one. Ten further starting structures for DFT, on one of the sites, had a new bond or two between the vacancy's anions, or one anion moved into the empty site. Those gave no clearly lower form. Also relaxed: Nb2 from a starting structure with an anion in the empty site, 0.06 eV higher (its largest move is O's 2.07 Å and its shortest new contact is O–O at 1.31 Å); Nb2 from a starting structure with bonded anions, 0.28 eV higher (its largest move is O's 1.71 Å and its shortest new contact is O–O at 1.30 Å); Nb2 from a starting structure with an anion in the empty site, 0.52 eV higher (its largest move is O's 1.94 Å and its shortest new contact is O–O at 1.33 Å); Nb2 from a starting structure with bonded anions, 0.67 eV higher; Nb2 from its first guess, 0.99 eV higher; Nb2 from a starting structure with bonded anions, 1.56 eV higher; Nb2 from a starting structure with bonded anions, 1.67 eV higher; Nb2 from a starting structure with an anion in the empty site, 1.81 eV higher; Nb2 from a starting structure with bonded anions, 1.91 eV higher; Nb2 from the undistorted crystal, 2.96 eV higher. A further site was relaxed only with that potential, which puts Nb1 higher, though it can misrank them."]}, "run_times": {"this_property": ["The learned potential PET-OMat, relaxations of a supercell with a vacancy (95 atoms, 2 defect positions): 2.4 min on 16 vCPUs (AMD EPYC).", "r²SCAN relaxation in a fixed cell, 27 runs (2×2×2 k-mesh): from 54 s (95 atoms, spin-polarised, 7 steps) to 6.4 min (95 atoms, spin-polarised, 10 steps) on 16 vCPUs, summing to 69 min.", "r²SCAN single point, 29 runs (95 atoms, spin-polarised): from 25 s to 2.7 min (both of those: 2×2×2 k-mesh) on 16 vCPUs, summing to 33 min.", "r²SCAN single point, 2 runs (32 atoms): 18 s (24 k-points) and 58 s (81 k-points) on 4 vCPUs (Intel Xeon).", "Together these used 28 vCPU-hours.", "Its runs, timed or not, include those on the perfect crystal, but not any shared ones behind its element's energy."]}}